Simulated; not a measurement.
{"formula": "YS", "space_group": "Fm-3m", "property": "relaxed structure and ground state", "method": {"name": "rVV10", "program": "VASP 6.6.1", "in_general": "The crystal is relaxed with density functional theory in VASP, a plane-wave PAW code, using rVV10, a nonlocal van der Waals functional, with spin. DFT starts from a learned potential's guess (PET-MAD or PET-OMat) where that lies near the starting structure, and from the starting structure too where the guess goes far. A few collinear magnetic orders are tried wherever a moment survives, and the relaxation keeps the starting symmetry unless such an order lowers it. All this is at 0 K, for perfectly ordered crystals, without zero-point energy, spin–orbit coupling or a Hubbard U. VASP gives the energies, forces and stresses, and our own optimiser moves the atoms and the cell, with the stress corrected for the finite cutoff."}, "values": {"volume_Å3_per_atom": 21.61, "density_g_per_cm3": 4.65, "formation_energy_eV_per_atom": -2.071, "band_gap_eV": 0.0, "magnetic_order": "none"}, "structure": {"cell": {"a": 5.571}, "sites": [["Y", "4a", 0, 0, 0], ["S", "4b", 0.5, 0.5, 0.5]], "relaxed_in": "rVV10", "starting_structure": "a measured one from the Crystallography Open Database", "before_relaxation": {"space_group": "Fm-3m", "cell": {"a": 5.487}, "sites": [["Y", "4a", 0, 0, 0], ["S", "4b", 0.5, 0.5, 0.5]]}}, "measured": ["Measured at an unlisted temperature: a = 5.487 Å (High Temperature Science 2, 398, 1970; COD 1539528). The relaxed volume is 4.7% larger."], "notes_on_the_results": {"notes": ["Relaxed YS: space group Fm-3m, 2 atoms in the primitive cell, 21.61 Å³ per atom, 4.65 g/cm³", "Neighbours: Y has 6 S at 2.79 Å [YS₆ octahedron]. S has 6 Y at 2.79 Å. The shortest Y–Y distance is 3.94 Å.", "Formation energy: −2.071 eV per atom, from hcp Y (space group P6_3/mmc) and orthorhombic S₈ (space group Fddd).", "Magnetism: no moments survive from a start with parallel spins. The first, coarse run had moments, which died in the relaxation.", "Band gap (rVV10): none, so it is a metal. The density of states at the Fermi level, averaged over about 0.1 eV, is 0.49 per eV per atom."]}, "run_times": {"this_calculation": ["VASP, rVV10 single point, 2 runs (2 atoms, spin-polarised, light settings): 15 s (5×5×5 k-mesh) and 19 s (1,024 k-points) on 16 vCPUs (AMD EPYC).", "The learned potential PET-OMat, finite-difference Hessian to precondition DFT's relaxation, 3 runs (2 atoms): 8 to 9 s each on 4 vCPUs (AMD EPYC), summing to 25 s.", "VASP, rVV10 relaxation, 3 runs (2 atoms, 3 steps): from 70 s (1,024 k-points, spin-polarised) to 7.4 min (14×14×14 k-mesh) on 16 vCPUs (AMD EPYC), summing to 9.9 min.", "VASP, rVV10 single point, with its SCF unconverged, 2 runs (2 atoms, 1,024 k-points, light settings): 86 s to 2.6 min each on 16 vCPUs (AMD EPYC).", "VASP, check of an input that wasn't run, unfinished: 1 s on 16 vCPUs (AMD EPYC).", "VASP, rVV10 single point with band energies (2 atoms, 1,024 k-points, bands at 96 k-points): 31 s on 16 vCPUs (AMD EPYC).", "Together these used 4.1 vCPU-hours."]}}